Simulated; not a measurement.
{"material": "amorphous Sb₂₅Ag₇Se₆₈", "nominal_atomic_percent": {"Ag": 7.0, "Sb": 25.0, "Se": 68.0}, "how_its_cells_were_made": "The learned potential PET-MAD-S 1.6 cooled 6 melts of about 100 atoms (starting temperature 1000 to 1100 K) at 7.8 to 9 K/ps, under 1 GPa and with its pressure corrected to DFT's, to 45% of their starting temperature, and then to 300 K in a few ps. VASP, in r²SCAN+rVV10 without spin, then relaxed each glass's atoms and volume at 0 K. The melts were cooled under a load, which was chosen to bring six trial glasses near their measured densities. So fast a quench leaves more disorder than a real glass has, and the composition may really crystallise or unmix.", "cell": "Number 6 of 6. One cell's values scatter about the glass's.", "atoms_in_the_cell": {"Ag": 7, "Sb": 25, "Se": 68}, "structure": {"method": "A learned potential's quench, last relaxed in r²SCAN+rVV10 by our DFT code.", "cubic_cell_side_angstrom": 14.197, "positions_angstrom": {"Ag": [[6.6, 6.11, 13.42], [7.06, 9.98, 4.67], [13.31, 5.6, 4.15], [3.05, 3.42, 10.83], [7.01, 5.83, 5.24], [7.76, 3.73, 0.69], [5.79, 1.74, 5.44]], "Sb": [[10.89, 2.27, 13.03], [4.88, 8.45, 2.04], [10.35, 5.91, 2.28], [5.92, 11.92, 12.71], [7.45, 12.16, 6.73], [10.28, 13.33, 9.03], [11.3, 10.13, 6.59], [1.61, 12.04, 13.33], [9.79, 4.03, 7.59], [0.4, 10.43, 8.54], [0.88, 3.0, 8.62], [4.12, 9.88, 6.91], [2.53, 6.95, 9.22], [13.1, 14.11, 10.89], [6.85, 4.05, 9.82], [10.56, 2.18, 4.2], [2.22, 2.47, 3.53], [13.05, 5.12, 10.82], [12.09, 11.42, 14.05], [14.11, 8.32, 1.21], [2.54, 13.99, 7.46], [1.94, 6.18, 13.3], [3.95, 2.81, 13.91], [2.48, 6.05, 3.13], [11.67, 8.79, 11.26]], "Se": [[10.28, 6.54, 10.81], [1.73, 2.33, 1.02], [2.71, 4.49, 6.46], [8.5, 11.57, 2.73], [1.27, 6.18, 5.56], [9.61, 10.85, 8.49], [0.91, 3.95, 12.28], [13.65, 11.26, 11.95], [11.17, 2.01, 6.73], [4.83, 7.15, 4.29], [13.4, 13.19, 4.58], [6.64, 3.74, 12.44], [7.9, 14.17, 8.29], [9.9, 12.26, 11.45], [5.67, 2.07, 1.6], [5.36, 10.77, 2.92], [4.31, 1.82, 7.71], [12.06, 4.7, 13.63], [0.67, 1.41, 6.55], [12.87, 8.51, 7.81], [11.04, 13.4, 4.8], [14.0, 7.56, 11.31], [3.98, 13.71, 5.23], [10.48, 8.4, 3.12], [4.38, 12.83, 0.44], [7.71, 5.7, 2.57], [12.8, 2.28, 9.78], [1.48, 0.3, 10.61], [2.41, 12.34, 10.61], [9.85, 7.79, 6.9], [7.11, 0.17, 12.77], [6.34, 7.83, 11.35], [10.56, 12.69, 2.52], [1.99, 8.62, 2.83], [9.94, 5.58, 12.93], [0.23, 5.6, 1.58], [12.79, 8.39, 3.56], [6.94, 7.04, 9.27], [5.03, 1.99, 9.97], [10.87, 4.87, 4.6], [13.4, 0.13, 2.51], [4.05, 0.28, 12.93], [13.0, 2.34, 3.26], [13.71, 5.15, 8.2], [3.8, 6.06, 11.28], [9.38, 13.81, 13.19], [7.79, 0.1, 4.95], [4.32, 5.8, 7.66], [2.49, 14.08, 3.48], [7.6, 8.15, 6.36], [7.41, 7.68, 1.17], [11.26, 8.88, 13.83], [12.99, 12.26, 7.72], [4.58, 9.36, 13.5], [14.16, 11.26, 1.4], [8.09, 9.59, 11.53], [9.74, 2.12, 1.09], [7.08, 13.49, 2.85], [1.75, 10.8, 6.33], [12.94, 0.66, 13.4], [7.33, 3.76, 6.71], [3.69, 9.27, 9.39], [7.82, 10.36, 13.73], [2.33, 9.51, 12.98], [5.18, 12.03, 7.99], [4.03, 5.6, 0.63], [4.79, 3.23, 3.47], [9.16, 2.89, 9.85]]}}, "density": {"method": "The volume that VASP's r²SCAN+rVV10 gave after the learned potential's quench.", "known_error": "It was about 4% under the measured density in 32 chalcogenide glasses and films.", "g_per_cm3": 5.32}, "thermal_conductivity": {"method": "Calculated by the harmonic theory of Allen and Feldman, in r²SCAN+rVV10 without spin, by our plane-wave PAW DFT code. That relaxed the cell's atoms again at its volume, to 0.003 eV/Å, and found its force constants by perturbation theory, at 420 eV and Γ. They were interpolated to 4×4×4 wavevectors. The long-ranged forces of the Born charges are left out in this cell, where the filled and empty levels at that k-point, which may be a defect's, lie within 0.5 eV, and the levels there are smeared by 0.05 eV. A mode's diffusivity sums its couplings to the others by the heat flux, and we gave that sum's delta function a Gaussian's standard deviation of 0.33 meV, which is four spacings of the lower half of the modes. The modes have Bose–Einstein statistics, and the structure is frozen at every temperature. Anharmonicity, the long free paths of sound waves, any electrons' heat and a film's interfaces are left out.", "known_error": "It usually reads low, and it failed its check on changes. For about 35 chalcogenide glasses and films at room temperature, it gave a median of about 0.75 of the measured value, and 0.6 to 1.15 for eight in ten. Most bulk selenides read about 0.7, as did Ge₂Sb₂Te₅, the best-measured film, while one laboratory's films and two Te-rich glasses mostly read high. It followed the changes among bulk Ge–Ga–Se glasses, but among like tellurides it did worse than assuming none. Other temperatures are unchecked, and many such glasses soften or crystallise below 600 K.", "at_300_k_w_per_m_k": 0.166, "along_x_y_and_z_at_300_k_w_per_m_k": [0.177, 0.169, 0.152], "by_temperature_w_per_m_k": {"100 K": 0.152, "150 K": 0.16, "200 K": 0.163, "250 K": 0.165, "300 K": 0.166, "400 K": 0.167, "500 K": 0.167, "600 K": 0.168}}, "run_times": ["r²SCAN+rVV10 relaxation, perturbation theory and Allen–Feldman sums in our DFT code (100 atoms): 3,880 s on 16 vCPUs (AMD EPYC)."]}